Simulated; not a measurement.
{"material": "amorphous Si₈₂Y₁₈ oxide", "nominal_atomic_percent": {"O": 65.64, "Si": 28.18, "Y": 6.19}, "how_its_cells_were_made": "The learned potential PET-MAD-S 1.6 cooled 6 melts of about 99 atoms (starting temperature 4100 to 4400 K) at 90 to 96 K/ps, with its pressure corrected to DFT's, to 45% of their starting temperature, and then to 300 K in a few ps. VASP, in r²SCAN+rVV10 without spin, then relaxed each glass's atoms and volume at 0 K. Springs kept the hot anions from pairing. So fast a quench leaves more disorder than a real glass has, and the composition may really crystallise or unmix.", "cell": "Number 6 of 6. One cell's values scatter about the glass's.", "atoms_in_the_cell": {"O": 65, "Si": 28, "Y": 6}, "structure": {"method": "A learned potential's quench, last relaxed in r²SCAN+rVV10 by our DFT code.", "cubic_cell_side_angstrom": 11.1, "positions_angstrom": {"O": [[7.06, 8.72, 3.94], [2.44, 7.47, 8.53], [1.24, 10.87, 8.77], [6.5, 2.34, 9.63], [8.72, 5.85, 10.23], [6.83, 7.77, 9.82], [6.01, 2.04, 2.3], [6.17, 3.7, 7.17], [2.2, 5.37, 10.05], [5.06, 8.37, 8.36], [10.01, 10.67, 0.47], [8.14, 1.4, 0.31], [5.6, 10.47, 2.58], [6.04, 1.96, 4.88], [2.71, 1.41, 4.22], [8.14, 10.66, 2.37], [10.76, 3.49, 9.23], [8.21, 4.89, 1.51], [7.01, 8.58, 1.27], [11.04, 6.76, 5.72], [6.92, 8.41, 6.66], [7.29, 10.76, 5.41], [10.24, 1.79, 7.24], [0.31, 2.32, 5.01], [2.5, 8.34, 2.71], [1.22, 2.28, 2.36], [1.69, 0.63, 6.43], [8.72, 5.95, 4.05], [9.15, 8.78, 5.5], [5.55, 0.56, 0.28], [2.65, 2.79, 8.66], [4.63, 6.66, 3.09], [2.43, 3.24, 6.12], [4.01, 4.91, 7.64], [3.6, 0.95, 1.95], [11.02, 8.66, 1.86], [10.19, 3.97, 3.16], [10.77, 3.31, 0.68], [2.95, 9.59, 7.15], [7.05, 10.72, 9.64], [10.31, 11.06, 5.19], [8.64, 7.45, 8.18], [7.1, 1.35, 7.26], [4.47, 8.12, 0.9], [5.3, 5.65, 5.47], [1.4, 10.75, 2.63], [4.94, 5.5, 10.98], [1.53, 5.11, 7.58], [2.0, 0.68, 11.04], [0.29, 9.46, 6.87], [0.53, 8.99, 4.32], [8.43, 3.35, 8.45], [2.77, 6.14, 1.32], [9.72, 8.24, 10.61], [10.04, 4.38, 6.65], [8.66, 1.91, 5.19], [9.8, 1.5, 2.33], [3.36, 9.7, 9.72], [1.05, 9.27, 10.78], [6.45, 6.13, 7.75], [2.76, 5.45, 4.51], [7.51, 3.69, 3.66], [11.04, 6.61, 9.06], [3.12, 3.61, 0.53], [4.85, 4.02, 3.56]], "Si": [[9.52, 7.05, 9.52], [5.45, 5.14, 6.98], [1.54, 10.39, 7.28], [3.59, 7.36, 1.99], [6.78, 7.67, 8.18], [10.14, 1.47, 5.65], [2.72, 3.94, 7.6], [3.49, 8.68, 8.37], [10.79, 2.78, 2.19], [6.95, 9.54, 2.54], [7.25, 1.24, 5.65], [8.64, 4.7, 3.08], [6.98, 2.69, 8.11], [5.16, 0.76, 1.86], [7.55, 9.2, 5.41], [1.49, 6.19, 8.84], [1.93, 10.47, 10.17], [3.39, 5.14, 0.17], [2.21, 1.04, 2.72], [10.63, 9.48, 5.45], [1.13, 9.16, 2.84], [1.85, 1.88, 5.47], [9.03, 0.46, 1.38], [6.85, 0.95, 10.44], [6.08, 2.99, 3.61], [4.31, 5.46, 4.16], [9.99, 3.3, 7.84], [10.69, 9.19, 0.37]], "Y": [[5.54, 9.35, 10.58], [9.0, 3.79, 10.71], [0.81, 5.01, 5.23], [1.57, 2.74, 10.51], [9.11, 6.41, 6.12], [6.75, 6.48, 0.51]]}}, "density": {"method": "The volume that VASP's r²SCAN+rVV10 gave after the learned potential's quench.", "known_error": "It was 4% from the measured density (root mean square) in 45 oxide glasses and dense films.", "g_per_cm3": 2.86}, "thermal_conductivity": {"method": "Calculated by the harmonic theory of Allen and Feldman, in r²SCAN+rVV10 without spin, by our plane-wave PAW DFT code. That relaxed the cell's atoms again at its volume, to 0.003 eV/Å, and found its force constants by perturbation theory, at 500 eV and Γ. They were interpolated to 4×4×4 wavevectors, with the long-ranged forces of the Born charges. A mode's diffusivity sums its couplings to the others by the heat flux, and we gave that sum's delta function a Gaussian's standard deviation of 1.4 meV, which is four spacings of the lower half of the modes. The modes have Bose–Einstein statistics, and the structure is frozen at every temperature. Anharmonicity, the long free paths of sound waves, any electrons' heat and a film's interfaces are left out.", "known_error": "It usually reads low, and it failed its check on films. For about 55 bulk oxide glasses at room temperature, it gave a median 0.8 of the measured value, and 0.65 to 1.1 for eight in ten. About a quarter of those were measured as diffusivities, which we multiplied by our own heat capacities. For 19 oxide and nitride films the median was 0.8 too, but that range was 0.5 to 1.6, and it predicted the changes between one laboratory's films no better than assuming none. In–Zn and In–Ga–Zn oxides read 0.45 to 0.75, and no oxide of Hf or Zr could be checked. Other temperatures are nearly unchecked, and the cold values can be much lower still, as Si₃N₄'s was at 100 K.", "at_300_k_w_per_m_k": 0.897, "along_x_y_and_z_at_300_k_w_per_m_k": [0.898, 0.852, 0.94], "by_temperature_w_per_m_k": {"100 K": 0.455, "150 K": 0.627, "200 K": 0.746, "250 K": 0.832, "300 K": 0.897, "400 K": 0.985, "500 K": 1.04, "600 K": 1.08}}, "dielectric_response": {"method": "Perturbation theory in r²SCAN+rVV10 by our DFT code, on a shifted 2×2×2 mesh, with the ions' part from the harmonic modes at Γ. One soft mode can dominate that part in a cell.", "known_error": "These weren't themselves checked against measurements. In 356 oxide cells both constants were a median 2% above those of a method in VASP, whose static constant erred by about 25% against measured oxides. That one was 1.6 to 1.8 times too high for five of nine films with much La or Zr, and only 0.4 to 0.6 of the four highest measured constants, those of Nb₂O₅, SrTa₂O₆, LaLuO₃ and a bismuth borate.", "electronic_dielectric_constant": 2.51, "static_dielectric_constant": 6.16, "mean_born_charges_e": {"O": -1.75, "Si": 3.32, "Y": 3.47}}, "run_times": ["r²SCAN+rVV10 relaxation, perturbation theory with a field and Allen–Feldman sums in our DFT code (99 atoms): 487 s on 16 vCPUs (AMD EPYC)."]}